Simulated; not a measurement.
{"formula": "TlInP2Se6", "space_group": "P-1", "property": "relaxed structure and ground state", "method": {"name": "r²SCAN", "program": "ABINIT 10.8.3", "in_general": "The crystal is relaxed with density functional theory in ABINIT, a plane-wave PAW code, using r²SCAN, a meta-GGA functional, with spin. DFT starts from a learned potential's guess (PET-MAD or PET-OMat) where that lies near the starting structure, and from the starting structure too where the guess goes far. A few collinear magnetic orders are tried wherever a moment survives, and the relaxation keeps the starting symmetry unless such an order lowers it. All this is at 0 K, for perfectly ordered crystals, without zero-point energy, spin–orbit coupling, a Hubbard U or long-range dispersion forces. ABINIT's PAW files are the JTH set, which was made with PBE.", "caveats": ["Spin–orbit coupling, which is left out, may narrow this gap. In our tests on 202 insulators with thallium, pooled over methods from PBE and r²SCAN to hybrids and G₀W₀, it took 0.15 eV off the gap in the median, and up to 1.0."]}, "values": {"volume_Å3_per_atom": 28.21, "density_g_per_cm3": 5.03, "formation_energy_eV_per_atom": -0.378, "band_gap_eV": 1.82, "least_direct_gap_eV": 1.95, "magnetic_order": "none"}, "structure": {"cell": {"a": 6.53, "b": 7.838, "c": 12.259, "alpha": 101.48, "beta": 93.61, "gamma": 111.84}, "sites": [["Tl", "2i", 0.1763, 0.3148, 0.0374], ["In", "2i", 0.2923, 0.0702, 0.5909], ["P", "2i", 0.0797, 0.6675, 0.294], ["P", "2i", 0.1997, 0.9491, 0.2461], ["Se", "2i", 0.0424, 0.2736, 0.5403], ["Se", "2i", 0.0923, 0.9779, 0.7711], ["Se", "2i", 0.1814, 0.5388, 0.8334], ["Se", "2i", 0.3269, 0.92, 0.0901], ["Se", "2i", 0.369, 0.592, 0.3126], ["Se", "2i", 0.4637, 0.1497, 0.3898]], "relaxed_in": "r²SCAN", "starting_structure": "a measured one from the Crystallography Open Database", "before_relaxation": {"space_group": "P-1", "cell": {"a": 6.431, "b": 7.5, "c": 12.124, "alpha": 100.55, "beta": 93.74, "gamma": 113.45}, "sites": [["Tl", "2i", 0.1888, 0.3281, 0.0387], ["In", "2i", 0.2938, 0.0696, 0.5937], ["P", "2i", 0.066, 0.6531, 0.2967], ["P", "2i", 0.1999, 0.946, 0.2467], ["Se", "2i", 0.0563, 0.285, 0.5373], ["Se", "2i", 0.0946, 0.9807, 0.7765], ["Se", "2i", 0.2043, 0.5604, 0.8306], ["Se", "2i", 0.329, 0.9095, 0.0897], ["Se", "2i", 0.3573, 0.5744, 0.3171], ["Se", "2i", 0.4689, 0.1586, 0.39]]}}, "measured": ["Measured at 175 K: a = 6.431 Å, b = 7.500 Å, c = 12.124 Å, α = 100.55°, β = 93.74° and γ = 113.45° (McGuire et al., Chemistry of Materials, 2005; COD 4000513). The relaxed volume is 8.3% larger. In the measured cell, the relaxed fractional coordinates put every atom within 0.19 Å of its measured place."], "notes_on_the_results": {"notes": ["Relaxed TlInP₂Se₆: space group P-1, 20 atoms in the primitive cell, 28.21 Å³ per atom, 5.03 g/cm³", "Neighbours: Tl has 7 Se at 3.21 to 3.73 Å [1 more Se at 4.03 Å]. In has 6 Se at 2.71 to 2.86 Å [InSe₆ octahedron, angles 82 to 102°]. P1 and P2 have 3 Se at 2.14 to 2.25 Å and 1 P at 2.26 Å. Se1 and Se6 have 1 P at 2.25 Å and 2 In at 2.78 to 2.86 Å. Se2 has 1 P at 2.20 Å, 1 In at 2.72 Å (P–Se–In 103°) and 2 Tl at 3.63 and 3.68 Å. Se3 has 1 P at 2.14 Å and 2 Tl at 3.32 Å. Se4 has 1 P at 2.14 Å and 2 Tl at 3.21 and 3.73 Å. Se5 has 1 P at 2.19 Å, 1 In at 2.71 Å (P–Se–In 103°) and 1 Tl at 3.49 Å. The shortest Tl–P distance is 3.83 Å and In–In 3.94 Å.", "DFT ends in this structure both from the starting structure and from a learned potential's guess.", "Formation energy: −0.378 eV per atom, from hcp Tl (space group P6_3/mmc), fcc In (space group Fm-3m), black P (space group Cmce; measured enthalpies usually start from red P or else from white P, which lies higher) and trigonal Se (space group P3_121).", "Magnetism: no moments survive from a start with parallel spins.", "Band gap (r²SCAN): 1.82 eV, indirect, from a point near k = (0.41, −0.34, 0.5) to a point near k = (0, 0.07, −0.33). The least direct gap is 1.95 eV, at a point near k = (−0.45, 0.33, 0.42). Spin–orbit coupling, which is left out, may narrow this gap. In our tests on 202 insulators with thallium, pooled over methods from PBE and r²SCAN to hybrids and G₀W₀, it took 0.15 eV off the gap in the median, and up to 1.0. Here k is in the reciprocal axes of the conventional cell."]}, "run_times": {"this_calculation": ["ABINIT, r²SCAN single point, 2 runs (20 atoms, 12 k-points, spin-polarised, light settings): 7.8 to 12 min each on 16 vCPUs (Intel Xeon).", "The learned potential PET-OMat, finite-difference Hessian to precondition DFT's relaxation, 3 runs (20 atoms): 10 to 13 s each on 4 vCPUs (AMD EPYC), summing to 36 s.", "ABINIT, r²SCAN relaxation, 3 runs (20 atoms): from 19 min (12 k-points, 5 steps) to 48 min (40 k-points, 3 steps) on 16 vCPUs, summing to 93 min.", "ABINIT, r²SCAN single point with band energies (20 atoms, 18 k-points, bands at 239 k-points): 49 min on 16 vCPUs (AMD EPYC).", "Together these used 43 vCPU-hours."]}}